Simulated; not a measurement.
{"formula": "Zr3Zn4Ga2", "space_group": "C2/m", "property": "optical response and colour of a metal", "method": {"name": "r²SCAN", "program": "dft", "known_error": "In our tests on 21 metals, its reflectance near 633 nm missed the measured one by 4 percentage points in the median, but by 19 to 28 in copper, TiN and AuAl₂, and in an earlier test by 38 in VN."}, "notes": ["The spectrum is that of independent particles, without local fields or spin–orbit coupling. The free electrons' damping isn't calculated, but taken as 0.1 eV. The transitions between bands are smeared by 0.1 eV, and their lifetimes, which would smooth peaks and dips, are left out.", "A reflectance is a flat surface's at normal incidence, and the colour is that of its mirror reflection in daylight. They and ε are means over polarisations. The film is free-standing and has that mean ε, and the sunlight is AM1.5G. The sphere is far smaller than the wavelength, and a value for a range is a mean over photon energy. The dip is the lowest clear local minimum from 390 to 750 nm, and its place is only rough.", "The lowest plasmon is taken as the first energy at which ε₁ rises through zero with an ε₂ under 2, or under 5 if that zero is sharp. The strongest peak of energy loss can lie far higher. Over 8 eV ε₁ often grazes zero, so the plasmon can be many eV wide, and another zero could have counted. Its energy hasn't been tested against measurement."], "values": {"unscreened_plasma_energy_of_free_electrons_eV": 3.72, "least_unscreened_plasma_energy_over_polarisations_eV": 3.08, "polarisation_of_plasmon_and_onset": "in the direction in which the crystal conducts best", "lowest_plasmon_eV": 15.62, "interband_onset_eV": null, "reflectance_percent": {"450 nm": 41, "550 nm": 48, "633 nm": 51, "650 nm": 51}, "permittivity_at_633_nm": {"ε1": 4.5, "ε2": 20}, "dip_in_reflectance": {"wavelength_nm": 430, "reflectance_percent": 41}, "interband_ε2": {"0.5 eV": 20, "0.75 eV": 22, "1 eV": 23, "1.25 eV": 22, "1.5 eV": 20, "2 eV": 19, "3 eV": 13, "5 eV": 12}, "colour_CIELAB": {"L*": 75, "a*": 1, "b*": 7, "C*": 7}, "sunlight_absorbed_by_an_opaque_piece_percent": 50, "daylight_through_a_10_nm_film_percent": 27, "width_of_hyperbolic_range_eV": 0.0, "absorption_of_a_small_sphere_in_water_um2_per_um3": {"400 to 700 nm": 14, "700 to 1350 nm": 5.3}, "mean_interband_ε2_from_800_to_2500_nm": 22}, "structure": {"cell": {"a": 9.841, "b": 4.263, "c": 8.065, "beta": 114.91}, "sites": [["Zr", "2a", 0, 0, 0], ["Zr", "4i", 0.3319, 0, 0.3343], ["Zn", "4i", 0.0504, 0, 0.3859], ["Zn", "4i", 0.2751, 0, 0.9446], ["Ga", "4i", 0.3905, 0, 0.7246]], "relaxed_in": "r²SCAN", "starting_structure": "a calculated one from the Alexandria database"}, "ground_state": {"method": "r²SCAN", "program": "dft", "energy_above_hull_meV_per_atom": 0, "magnetic_order": "none"}, "notes_on_the_results": {"notes": ["The free electrons' plasma energy is 3.72 eV (4.7 at 44° from a, 3.2 at 20° from c and 3.1 along b). The plasmon is given for light polarised in the direction in which the crystal conducts best. That polarisation's ε₁ first rises through zero at 1.08 eV, but with an ε₂ of 23 that is too damped to count as a plasmon. The lowest zero that is sharp, or has little loss, is the plasmon at 15.62 eV.", "Up to 8 eV, the mean ε₂ of the transitions between bands has local peaks of 18 at 4.4 eV and 12 at 5.8 eV. For light polarised in the direction in which the crystal conducts best, the ε₂ of the transitions between bands is already over 1 at 0.3 eV, the lowest energy that is looked at, so no onset is given. A clear window, in which it stays under 1 just above the plasmon, is looked for only where the plasmon lies under 5 eV.", "At 633 nm, by axis, ε is −1.8 + 22i at 49° from a, 7.4 + 18i at 24° from c and 7.8 + 19i along b. Depending on the polarisation, the reflectance runs from 47 to 57%, a contrast of 10 points.", "The absorption of a small sphere of it in water has no strong, clear peak between 0.5 and 5 eV, but rises to 46 μm² per μm³ by 5 eV. The sphere's plasmon needs ε₁ near −3.5 and a small ε₂.", "From 1.88 eV to 2.45 eV, ε₁ is negative for one polarisation and positive for another, and that is the widest of several such stretches. But to count as hyperbolic it has to be larger in size than ε₂ in both, and no such range is 0.05 eV wide. Within that stretch it comes nearest at 2.16 eV, where ε is −3.2 + 17i at 46° from a and 5.7 + 17i at 22° from c."]}, "run_times": {"this_property": ["r²SCAN single point with independent-particle optics (9 atoms, 400 k-points, 200-point k-mesh for the optics, 117 bands, k·p interpolation between the k-points): 1.7 min on 4 vCPUs (AMD EPYC)."]}}